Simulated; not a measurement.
{"formula": "K2ThSeS2", "space_group": "C2/m", "property": "point defect", "of": {"defect": "Se on S's site"}, "method": {"name": "r²SCAN+rVV10 supercell at one k-point, searched from several starting structures in PBEsol, corrected for its size, and set against HSE06's band edges", "program": "VASP 6.6.1, with our DFT code for the band edges and the permittivity, and pydefect 0.10.1 for the correction"}, "notes": ["Charges from +2 to −2 were calculated, in a supercell of 48 atoms whose images lie 11.7 Å apart. There, at one mean-value k-point, away from Γ, VASP relaxed 16 defect structures with PBEsol, and then, with r²SCAN+rVV10, the best at each charge that the defect held. A relaxation stops, often at its first step in the second functional, once it is predicted to gain under 4 meV more in the first or 8 meV in the second, and that gain is counted. One that runs out of steps may have up to 50 meV left. The size correction (after Kumagai and Oba) uses a static permittivity of 7.9 to 12.6 by axis.", "An electron that might trap itself beside it wasn't sought. Only the nearest neighbours are listed, so longer bonds may be left out. HSE06 often makes so wide a gap too narrow, by a few tenths of an eV or, in the widest, by over 2 eV, so levels may lie further from one edge or both than is given, and one just inside the true gap may be missed. The edges' error also passes into the formation energies of charged states, and of those with a shallow or localised carrier.", "The remaining notes are on the crystal's structure and ground state.", "The gap in r²SCAN+rVV10 is typically 20 to 30% too narrow, by our tests."], "caution": "Some of these results are doubtful; see the notes after them.", "values": {"host_band_gap_eV": 3.66, "stable_charges": [0], "transition_levels": [], "formation_energy_with_fermi_level_at_valence_band_top_eV": {"0": 0.02}, "formation_energy_with_fermi_level_in_mid_gap_eV": 0.02, "growth_for_these_energies": {"favours_the_defect": "most", "chemical_potentials_from_elements_at_0_K_eV": {"Se": -0.11, "S": -0.38}, "in_equilibrium_with": ["the phases into which the crystal would decompose, in its place", "solid K₂ThS₃ from Alexandria", "solid K₂ThSe₃ from Alexandria"]}}, "structure": {"cell": {"a": 7.461, "b": 12.997, "c": 7.827, "beta": 109.2}, "sites": [["K", "2a", 0, 0, 0], ["K", "2d", 0, 0.5, 0.5], ["K", "4g", 0, 0.3378, 0], ["Th", "4h", 0, 0.1721, 0.5], ["Se", "4i", 0.2124, 0, 0.7196], ["S", "8j", 0.2424, 0.1845, 0.291]], "relaxed_in": "r²SCAN+rVV10", "starting_structure": "a calculated one, made by putting other elements into a structure from the Materials Project or the Crystallography Open Database and relaxing it with the learned potential PET-OMat"}, "ground_state": {"method": "r²SCAN+rVV10", "program": "our DFT code", "energy_above_hull_meV_per_atom": 6, "magnetic_order": "none"}, "notes_on_the_results": {"notes": ["Aligned by the mean electrostatic potential, HSE06's valence-band top lies 0.32 eV below r²SCAN+rVV10's, and its conduction-band bottom 0.20 eV above r²SCAN+rVV10's, whose gap is 3.15 eV with the supercell's settings. These values leave out spin–orbit coupling, which narrows the ground state's gap by 0.06 eV. Unless it is said below, a deep level stays put while those edges move, so its depth changes by that edge's shift.", "At a charge of 0, it has 2 Th at 2.91 to 2.94 Å and 4 K at 3.16 to 3.38 Å, where S had 2 Th at 2.79 to 2.81 Å and 4 K at 3.12 to 3.44 Å. At a charge of +1 the defect has the localised hole. It is shared by two Se, which close from 3.82 to 3.30 Å and hold 37% of its orbital each.", "At a charge of +2 it or the atoms near it can rearrange, but the best such structure that was found misses being stable by 0.17 eV where it comes nearest: it has 1 S at 2.29 Å, 2 Th at 2.98 Å and 2 K at 3.27 to 3.29 Å, where S had 2 Th at 2.79 to 2.81 Å and 3 K at 3.12 to 3.39 Å (of which 1 K is now 3.99 Å away), and lies 0.5 Å off the site, and one S atom has moved 0.9 Å towards the defect's site.", "These energies put the crystal 6 meV per atom above its competing phases of other formulas, which is within the functional's error, so it is taken as level with them, which narrows the chemical potentials' range or fixes them.", "The following capture's numbers are only for information, and aren't settled, since the energy of one of its two charges isn't. At a charge of +1 the defect can capture an electron from the conduction-band bottom, which frees 3.23 eV. The atoms then move, by 6.5 amu^½ Å in mass-weighted distance, and give 0.87 eV to phonons, so the emission peaks at 2.36 eV. Of that relaxation, 0.22 eV is the correction for the cell's size, mostly for the ions' polarisation beyond it. The motion and its forces are only those within the cell. By the forces that set off that motion, the phonons' mean energy is 17 meV, and so the Huang–Rhys factor is 50. That makes the band 0.29 eV wide at half its height in the cold, and 0.51 eV at 300 K. The two states' parabolas cross 1.6 eV up, which is the classical barrier to capture without light. Any error in HSE06's gap passes into these energies.", "Much of the conduction-band bottom lies on Th, whose 5f levels r²SCAN+rVV10 misplaces, so the defect's levels are less sure than usual.", "A hole traps itself beside it by 0.44 eV, and in the perfect crystal by 0.43 eV, so the defect hardly binds it, and the energy and levels at a charge of +1 aren't counted.", "These numbers aren't settled, and are only for information. With the Fermi level at the valence-band top, the formation energy came out at −0.25 eV at a charge of +2 and −0.42 eV at +1. A localised carrier's energy is from an orbital of the distorted cell without it, and moves with its band edge from r²SCAN to HSE06. Counted from the valence-band top, the runs put the level (+1/0) at 0.44 eV."], "on_the_method": {"known_error": "This sort of defect wasn't checked systematically, but donors' levels deeper than 0.1 eV were 0.4 eV from measured ones on average, and anion vacancies' 0.6 eV; formation energies were 0.5 eV off for Schottky and Frenkel pairs, nearly all in halides, and a like calculation of neutral oxygen vacancies was 0.8 eV off."}}, "run_times": {"this_property": ["Our DFT code, r²SCAN single point, 2 runs (12 atoms): 9 s (3×3×3 k-mesh) and 28 s (108 k-points) on 4 vCPUs (Intel Xeon).", "Our DFT code, r²SCAN single point with band energies (12 atoms, 3×3×3 k-mesh, bands at 69 k-points): 14 s on 16 vCPUs (Intel Xeon).", "Our DFT code, r²SCAN single point with band energies, 2 runs (12 atoms): 16 s (3×3×3 k-mesh, bands at 10 k-points) and 23 s (4×4×4 k-mesh, bands at 4 k-points) on 4 vCPUs (Intel Xeon).", "Our DFT code, HSE06 single point with band energies (12 atoms, 20 k-points, bands at 1 k-point): 59 s on 16 vCPUs (Intel Xeon).", "Our DFT code, r²SCAN DFPT Γ-point phonons, permittivity and Born charges with their ground state (12 atoms, 3×3×3 k-mesh, further k-points of its own for the field's response): 19 s on 16 vCPUs (AMD EPYC).", "pydefect, finite-size charge corrections, 21 runs: 2 to 4 s each on 4 vCPUs (AMD EPYC), summing to 59 s.", "Its runs, timed or not, include those on the perfect crystal, and any on an element, but not those behind its hull of competing phases."]}}